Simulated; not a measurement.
{"formula": "C12H16CaK2N12O16", "space_group": "C2/m", "property": "point defect", "of": {"defect": "La on Ca's site"}, "method": {"name": "HSE06 supercell at one k-point, with the atoms held where r²SCAN+rVV10 left them after a search in PBEsol, and corrected for its size", "program": "VASP 6.6.1, with our DFT code for the band gap and the permittivities, and pydefect 0.10.1 for the correction"}, "notes": ["Charges from +1 to −1 were calculated, in a supercell of 118 atoms whose images lie 10.5 Å apart. There, at one mean-value k-point, away from Γ, VASP relaxed ten defect structures with PBEsol, and then, with r²SCAN+rVV10, the best at each charge that the defect held. A relaxation stops, often at its first step in the second functional, once it is predicted to gain under 4 meV more in the first or 8 meV in the second, and that gain is counted. One that runs out of steps may have up to 50 meV left. The size correction (after Kumagai and Oba) uses a static permittivity of 4.0 to 9.0 by axis.", "Only the nearest neighbours are listed, so longer bonds may be left out.", "The remaining notes are on the crystal's structure and ground state.", "The gap in r²SCAN+rVV10 is typically 20 to 30% too narrow, by our tests."], "caution": "Some of these results are doubtful; see the notes after them.", "values": {"host_band_gap_eV": 6.2, "stable_charges": [1, 0], "further_charges_may_be_stable": true, "transition_levels": [{"charges": "+1/0", "above_valence_band_eV": 5.49, "below_conduction_band_eV": 0.71}]}, "structure": {"cell": {"a": 10.487, "b": 16.267, "c": 6.841, "beta": 97.97}, "sites": [["K", "4i", 0.3602, 0, 0.2213], ["Ca", "2a", 0, 0, 0], ["C", "4g", 0, 0.3208, 0], ["C", "4h", 0, 0.3141, 0.5], ["C", "8j", 0.1024, 0.1832, 0.5909], ["C", "8j", 0.1032, 0.1901, 0.0906], ["O", "4g", 0, 0.3962, 0], ["O", "4h", 0, 0.3894, 0.5], ["O", "4i", 0.1058, 0, 0.3318], ["O", "4i", 0.1923, 0, 0.8579], ["O", "8j", 0.1997, 0.1476, 0.676], ["O", "8j", 0.1999, 0.1538, 0.1748], ["N", "4g", 0, 0.1489, 0], ["N", "4h", 0, 0.1414, 0.5], ["N", "8j", 0.1009, 0.2681, 0.59], ["N", "8j", 0.1005, 0.2751, 0.0911], ["H", "8j", 0.0753, 0.0482, 0.398], ["H", "8j", 0.1787, 0.2986, 0.6681], ["H", "8j", 0.1776, 0.306, 0.1687], ["H", "8j", 0.2018, 0.0487, 0.7766]], "relaxed_in": "r²SCAN+rVV10", "starting_structure": "a measured one from the Crystallography Open Database"}, "ground_state": {"method": "r²SCAN+rVV10", "program": "our DFT code", "energy_above_hull_meV_per_atom": 6, "magnetic_order": "none"}, "notes_on_the_results": {"notes": ["VASP then ran HSE06 on two of the defect's structures and on the perfect cell, with the atoms held. Those are the states that were stable in r²SCAN or might become so, with any other spin that lay lowest in PBEsol but that neither of the two could hold, and the hybrid hasn't tested any other charge. The valence-band top is the perfect cell's highest level, moved by r²SCAN's step from its k-point to the true top, and the gap of 6.2 eV is HSE06's by our DFT code.", "As the Fermi level rises through the gap, the defect's charge goes from +1 to 0. (+1/0) lies 5.49 eV above the valence-band top and 0.71 eV below the conduction-band bottom. No negative state was found to be stable in the gap (but no starting structure put a second electron into the first one's distortion).", "Counting from the valence-band top, the study from r²SCAN+rVV10's energies, in the same gap, has (+1/0) at 4.61 eV. That study's energy at a charge of 0 isn't plain r²SCAN's, whose self-interaction tends to spread a carrier. The trapped electron's energy is taken from its orbital, as calculated in the same structure without that carrier.", "At a charge of +1, it has 6 O at 2.45 to 2.83 Å, 2 N at 2.50 Å and 4 H at 2.89 to 2.97 Å, where Ca had 4 O at 2.36 to 2.38 Å, 2 N at 2.42 Å and 6 H at 2.84 to 2.89 Å (of which 2 H are now 3.05 Å away), and lies 0.6 Å off the site. At a charge of 0, with one unpaired electron and 58% of the atoms' spin on one C, it has 2 N at 2.42 to 2.58 Å, 6 O at 2.47 to 2.90 Å and 2 H at 2.86 to 2.92 Å, where Ca had 4 O at 2.36 to 2.38 Å, 2 N at 2.42 Å and 4 H at 2.84 Å (of which 2 H are now 3.06 to 3.11 Å away), and lies 0.7 Å off the site.", "With self-interaction taken out, the study in r²SCAN traps an electron 1.59 eV from the conduction-band bottom, at a charge of 0. Methods can differ by half an eV or more on such a carrier, even on one structure.", "Where La has a partly filled d or f shell, its levels are less sure, since its structures and spins come from semilocal functionals, and a hybrid too can misplace such a shell. At a charge of −1 the extra electrons spread widely from each of the search's usual starting structures that settled in PBEsol, whose conduction band lies too low. So four distorted starting structures were relaxed again at a k-point where that band lies 0.12 eV higher. None gave a settled structure with those electrons localised in the gap. A DX centre isn't ruled out.", "HSE06 often makes so wide a gap too narrow, by a few tenths of an eV or, in the widest, by over 2 eV, so levels may lie further from one edge or both than is given, and one just inside the true gap may be missed."], "on_the_method": {"known_error": "Twenty donors' levels were 0.13 eV from measured ones on average, but the eight deeper than 0.1 eV were 0.3 off and the worst 1.2."}}, "run_times": {"this_property": ["Our DFT code, r²SCAN single point, 2 runs (59 atoms): 14 s (24 k-points) and 21 s (80 k-points) on 16 vCPUs (AMD EPYC).", "Our DFT code, r²SCAN single point with band energies, 3 runs (59 atoms): from 17 s (24 k-points, bands at 32 k-points) to 23 s (36 k-points, bands at 4 k-points) on 16 vCPUs, summing to 62 s.", "Our DFT code, HSE06 single point with band energies (59 atoms, 12 k-points, bands at 3 k-points): 5.1 min on 16 vCPUs (Intel Xeon).", "Our DFT code, r²SCAN DFPT Γ-point phonons, permittivity and Born charges with their ground state (59 atoms, 24 k-points, further k-points of its own for the field's response): 4.2 min on 16 vCPUs (Intel Xeon).", "pydefect, finite-size charge corrections, 17 runs: 2 to 5 s each on 4 vCPUs, summing to 48 s.", "Its runs, timed or not, include those on the perfect crystal, and the semilocal search for the defect's structures."]}}